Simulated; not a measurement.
{"material": "amorphous Sn₈₀Hf₁₅In₅ oxide", "family": "amorphous oxide semiconductors", "design": {"base": "Sn", "second": "Hf", "second_percent": 15, "third": "In", "third_percent": 5, "fourth": null, "fourth_percent": 0}, "nominal_atomic_percent": {"Hf": 5.04, "In": 1.68, "O": 66.39, "Sn": 26.89}, "method": "The learned potential PET-MAD-S 1.6 cooled 6 melts of about 101 atoms (starting temperature 3300 to 3800 K) at 73 to 83 K/ps, with its pressure corrected to DFT's, to 45% of their starting temperature, and then to 300 K in a few ps. r²SCAN+rVV10 then relaxed each glass's atoms and volume at 0 K. Springs kept the hot anions from pairing. So fast a quench leaves more disorder than a real glass has, and the composition may really crystallise or unmix. VASP then calculated the cells in r²SCAN+rVV10 at one k-point, without spin. A cell counts as relaxed if no force is over 0.15 eV/Å. A learned potential proposes how the ions follow a strain or a field, and directions in which it slides are pinned. That can leave one cell's modulus a fifth too high. The moduli are Voigt's averages, an upper bound. Neighbours are counted within 1.32 times the cation's usual distance to its three nearest anions, and their means are over the cations. The mean bond length averages each kind of bond's median. The formation energy is from the elements' crystals and molecules, whose runs had their own cutoff and k-meshes, with no correction. The electrons' responses are plain r²SCAN's. ε∞ is from our DFT code, by perturbation theory on a 3×3×3 mesh, with the cells as VASP had relaxed them. The ions' part of κ is VASP's, with Born charges from a finite field at one k-point. The spectrum is VASP's, of independent electrons on a 3×3×3 mesh, with the empty bands raised by HSE06's shift. Tauc's line is fitted where α is 30,000 to 200,000 per cm, and no gap is given where it ends well below the cells' lowest transitions. The index is at 633 nm, from our DFT code's ε∞, with that spectrum's dispersion.", "check_against_measurements": {"summary": "Against measurements on dense films and bulk glasses of oxides and oxynitrides, this method's mean error, and its root-mean-square error in a change, were: density 1% low and 5% (45 cases); Young's modulus 18% low and 21% (29 cases); index 1% high and 3% (34 cases); dielectric constant κ 3% low and 37% (76 cases); Tauc gap 13% low and 23% (31 cases, and 1 with no value). Over amorphous materials of all sorts, they were 1% high and 2% for 50 bond lengths, and 1% high and 13% for 53 coordination numbers. No formation energy or thermal conductivity was compared. Those cases had ε∞ from VASP's finite field at one k-point, so the index and κ with our DFT code's ε∞ haven't been compared with measurements.", "properties": {"density": {"bar": "met", "least_change_taken_as_resolved": "12%"}, "Young's modulus": {"bar": "missed, with an error in a change of 21% (23% among films), against a bar of 11% and 64% for predicting no change", "least_change_taken_as_resolved": "26%"}, "refractive index": {"bar": "missed, with an error in a change of 4.1% among films, against a bar of 3.5% and 19% for predicting no change", "least_change_taken_as_resolved": "7%"}, "dielectric constant κ": {"bar": "missed, with an error in a change of 37% (45% among films), against a bar of 15% and 90% for predicting no change", "least_change_taken_as_resolved": "57%"}, "mean bond length": {"bar": "missed, with an error in a change of 2.7% among films, against a bar of 2% and 22% for predicting no change", "least_change_taken_as_resolved": "4%"}, "mean coordination number": {"bar": "missed, with an error in a change of 13% (15% among films), against a bar of 10% and 69% for predicting no change", "least_change_taken_as_resolved": "17%"}}}, "density_g_per_cm3": {"mean": 7.027, "standard_error": 0.068, "cells": 6}, "youngs_modulus_gpa": {"mean": 136.183, "standard_error": 5.109, "cells": 6}, "refractive_index": {"mean": 2.125, "standard_error": 0.01, "cells": 4}, "static_dielectric_constant": {"mean": 16.098, "standard_error": 1.218, "cells": 4}, "tauc_gap_ev": {"mean": 2.69, "standard_error": 0.066, "cells": 4}, "mean_coordination": {"mean": 5.99, "standard_error": 0.049, "cells": 6}, "mean_bond_length_angstrom": {"mean": 2.084, "standard_error": 0.002, "cells": 6}, "formation_energy_ev_per_atom": {"mean": -2.042, "standard_error": 0.009, "cells": 6}, "reuss_lower_bound_on_youngs_modulus_gpa": 126.633, "neighbours": {"Hf": {"O": {"number": 6.452, "median_distance_angstrom": 2.125}}, "In": {"O": {"number": 5.9, "median_distance_angstrom": 2.172}}, "O": {"Hf": {"number": 0.496, "median_distance_angstrom": 2.125}, "In": {"number": 0.146, "median_distance_angstrom": 2.172}, "Sn": {"number": 2.39, "median_distance_angstrom": 2.07}}, "Sn": {"O": {"number": 5.908, "median_distance_angstrom": 2.07}}}, "spectrum": {"note": "Near and below the gap it includes the defect states that so fast a quench leaves.", "photon_energy_ev": [1.7, 2.2, 2.7, 3.2, 3.7, 4.2, 4.7, 5.2, 5.7], "epsilon_2": [0.0, 0.0, 0.035, 0.171, 0.438, 0.766, 1.063, 1.377, 1.694]}, "notes_on_the_results": {"remarks": ["HSE06's highest filled and lowest empty levels at Γ, which may be a defect's, lie 2.52, 2.73, 2.58, 2.30 eV apart in the cells. It puts the six levels on each side of the gap 1.12 eV further apart, on average, than r²SCAN does.", "Tauc's line is fitted to the cells' mean r²SCAN spectrum of independent electrons, raised by that much, where α is 30,000 to 200,000 cm⁻¹. α first reaches 10,000 cm⁻¹ at 3.20 eV and 100,000 cm⁻¹ at 4.65 eV.", "The cells' own indices are 2.117, 2.154, 2.118, 2.112, and those cells' mean density is 7.068 g/cm³."]}, "run_times": ["r²SCAN response to a field in our DFT code, 4 runs (101 atoms): 32 to 38 s each on one H100."]}